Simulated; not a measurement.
{"reaction": "SiCp(NMe2)3 → Si(NMe2)3 + Cp", "what": "Loss of Cp from (cyclopentadienyl)tris(dimethylamino)silane as a radical, in the gas", "ligands": {"Cp": "cyclopentadienyl", "NMe2": "dimethylamido"}, "about": "Each species is calculated as one uncharged molecule in vacuum, in its lowest form found, whatever its form in a real solid, liquid or vapour. Molecules are chosen to fill series, and some have never been made.", "series": ["Loss of Cp from MCp(NMe2)3 as a radical, in the gas", "Loss of X from Si(NMe2)3X as a radical, in the gas", "Loss of Cp from SiCpZ3 as a radical, in the gas"], "method": {"program": "The DFT code, in Gaussian basis sets, with all electrons and scalar relativity (X2C).", "structures": "Shapes, conformers and spins were searched with the learned potential OrbMol-v2. The lowest few of each spin were then relaxed in PBE0-D3(BJ), which also gave the harmonic vibrations. That used x2c-TZVPPall on C and H, and the energies' basis on other atoms.", "energies": "Single points on those structures, each with a search for lower electronic states, in x2c-TZVPPall (quadruple zeta from K on) with added diffuse functions, and with no counterpoise correction. Open shells are unrestricted, and so is a singlet where that lowers it. Each species has the spin that is lowest in ωB97M-V, which is the main method. ωB97M(2) is a double hybrid.", "CCSD(T)": "On restricted Hartree–Fock orbitals, in x2c-TZVPPall, plus MP2's change on going to x2c-QZVPPall with added diffuse functions. Hf to Hg instead have cc-pwCVTZ-PP and cc-pwCVQZ-PP, with core potentials. The valence is correlated, with any shells just under it, and the rest is frozen. It isn't extrapolated to a complete basis.", "thermal_terms": "An ideal gas at 1 bar, of rigid rotors with PBE0-D3(BJ)'s unscaled harmonic vibrations. The entropy of modes under about 100 cm⁻¹ is damped by Grimme's formula. Only one conformer counts, so entropies and free energies of floppy molecules are rough. All the methods share these terms, and the spin–orbit shift.", "charges_and_bond_orders": "Intrinsic charges and spin populations come from the DFT code's own form of intrinsic atomic orbitals, and bond orders are Wiberg–Mayer indices in similar orbitals.", "spin_orbit_coupling": "Only degenerate radicals' first-order lowering is counted, from their PBE0 orbitals, or for a free atom from the DFT code's built-in PBE atom."}, "check_against_measurements": "This reaction counts as unchecked, as the check had too few cases like it. On 36 measured main-group bond enthalpies (nearly all to H, halogens or alkyls, and none of them to Ga or In), ωB97M-V is off by a mean of 10 kJ/mol (3.1%), and passes the marks that were set beforehand.", "check_of_the_search": "Of 139 random reactions that were searched again, with 2.5 times the effort and other random starts, 0 of 263 species and 2 of 32 saddles came out over 4 kJ/mol lower. The largest fall in a barrier was 41 kJ/mol (13%). The reaction enthalpies moved by a mean of 0.1 kJ/mol (0.04%). That leaves out 1 whose repeat hadn't ended.", "products_less_reactants": {"enthalpy_at_298_K_kJ_per_mol": {"ωB97M-V": 328.5, "PBE0-D3(BJ)": 303.7, "r²SCAN-D4": 287.5, "ωB97M(2)": 328.0, "CCSD(T)": 322.8}, "agreement": "The 5 values agree on its sign. They span 41 kJ/mol, or 12% of ωB97M-V's.", "its_parts_kJ_per_mol": {"ωB97M-V electronic energy": 343.4, "spin–orbit shift": 0.0, "PBE0-D3(BJ) zero-point energy": -19.9, "heating to 298 K": 5.0}, "PBE0-D3(BJ)_entropy_at_298_K_J_per_mol_K": 225, "ωB97M-V_Gibbs_energy_at_1_bar_kJ_per_mol": {"298 K": 261, "500 K": 216, "700 K": 172}, "D3(BJ)_dispersion's_part_of_PBE0's_value_kJ_per_mol": 32.6}, "the_broken_bond_in_PBE0-D3(BJ)": {"ligand": "Cp", "binds": "by 1 of its 5 possible donor atoms", "distances_Å": {"Si–C": [1.916, 2.723, 2.723, 3.515, 3.515]}, "sum_of_those_bonds'_orders": 0.82, "relaxed_force_constant_N_per_m": 220, "ligand's_intrinsic_charge_e": -0.36, "ligand's_Bader_charge_e": -0.71, "electronic_energy_to_part_the_unrelaxed_fragments_kJ_per_mol": 386, "their_relaxation_afterwards_kJ_per_mol": {"the rest": -9, "the ligand": -58}}, "ceilings_on_the_rate": {"method": "A rough ceiling, as no path was searched: the equilibrium constant, times the rate at which the two products would rejoin if every collision of hard spheres 5 Å across did so, and at most kT/h. A barrier to rejoining, a change of spin or the need to line up makes the real rate lower, perhaps by powers of ten. It's the forward rate alone, in the high-pressure limit, so a small molecule at a reactor's pressure can be far slower, and a surface far faster. The rates aren't checked against measurements, and an error of 10 kJ/mol changes one 8-fold at 300 °C. The methods share their entropies, whose error can be tenfold too, and isn't in the spread.", "200 °C": {"log10_of_the_rate_per_s": {"PBE0-D3(BJ)": -12.0, "r²SCAN-D4": -10.2, "ωB97M(2)": -14.7, "CCSD(T)": -14.1}, "spread_across_methods_in_powers_of_ten": 4.5, "in_ωB97M-V": {"set_by": "the products' parting", "ΔH_kJ_per_mol": 328, "log10_of_the_prefactor_of_exp(−ΔH/RT)_per_s": 21.5}}, "300 °C": {"log10_of_the_rate_per_s": {"PBE0-D3(BJ)": -6.2, "r²SCAN-D4": -4.8, "CCSD(T)": -8.0}, "spread_across_methods_in_powers_of_ten": 3.7, "in_ωB97M-V": {"set_by": "the products' parting", "ΔH_kJ_per_mol": 328, "log10_of_the_prefactor_of_exp(−ΔH/RT)_per_s": 21.4}}, "400 °C": {"log10_of_the_rate_per_s": {"PBE0-D3(BJ)": -2.2, "r²SCAN-D4": -0.9, "CCSD(T)": -3.7}, "spread_across_methods_in_powers_of_ten": 3.2, "in_ωB97M-V": {"set_by": "the products' parting", "ΔH_kJ_per_mol": 327, "log10_of_the_prefactor_of_exp(−ΔH/RT)_per_s": 21.2}}}, "species": [{"species": "SiCp(NMe2)3", "name": "(cyclopentadienyl)tris(dimethylamino)silane", "formula": "C11H23N3Si", "spin": "singlet", "starts_relaxed": {"by the learned potential": 40, "by DFT, until clearly higher": 3}, "in_PBE0-D3(BJ)": {"bonds_to_the_centre": [{"ligand": "Cp", "count": 1, "binds": "by 1 of its 5 possible donor atoms", "distances_Å": {"Si–C": [1.916, 2.723, 2.723, 3.515, 3.515]}, "sum_of_those_bonds'_orders": 0.82, "relaxed_force_constant_N_per_m": 220, "ligand's_intrinsic_charge_e": -0.36}, {"ligand": "NMe2", "count": 2, "distances_Å": {"Si–N": 1.726}, "bond_order": 0.81, "relaxed_force_constant_N_per_m": 379, "ligand's_intrinsic_charge_e": -0.36}, {"ligand": "NMe2", "count": 1, "distances_Å": {"Si–N": 1.71}, "bond_order": 0.86, "relaxed_force_constant_N_per_m": 435, "ligand's_intrinsic_charge_e": -0.34}], "angles_degrees": {"Cp–Si–N": [107, 114], "N–Si–N": [106, 117]}, "centre's_charge_e": {"intrinsic": 1.42, "Bader": 3.07}, "dipole_moment_D": 1.22, "highest_filled_level_eV": -5.74, "orbital_gap_eV": 5.43, "zero_point_energy_kJ_per_mol": 875.3, "entropy_at_298_K_J_per_mol_K": 570, "strongest_harmonic_infrared_bands_[cm⁻¹,km/mol]": [[730, 272], [1021, 357], [1240, 195], [2980, 318], [3015, 196]], "atoms_Å": "Si 0.000 0.000 0.000; C -1.285 2.396 -0.144; C -1.142 1.293 0.833; C -2.489 0.681 0.872; C -3.272 1.284 -0.051; C -2.525 2.348 -0.680; H -0.494 3.080 -0.413; H -0.714 1.567 1.801; H -2.762 -0.153 1.502; H -4.291 1.014 -0.291; H -2.903 2.992 -1.463; C 2.562 0.080 -0.993; N 1.523 0.768 -0.265; C 2.045 1.826 0.560; H 3.100 0.773 -1.652; H 3.304 -0.380 -0.324; H 2.136 -0.708 -1.615; H 2.574 2.569 -0.051; H 2.759 1.457 1.311; H 1.248 2.346 1.089; C -1.535 -1.557 -1.701; N -0.535 -0.532 -1.535; C -0.293 0.211 -2.747; H -2.484 -1.136 -2.054; H -1.211 -2.308 -2.434; H -1.724 -2.061 -0.754; H 0.100 -0.443 -3.537; H -1.215 0.671 -3.123; H 0.429 1.006 -2.568; C 0.684 -2.596 0.588; N 0.005 -1.397 1.014; C -0.183 -1.355 2.440; H 0.111 -3.489 0.869; H 1.682 -2.692 1.040; H 0.803 -2.605 -0.496; H -0.777 -2.214 2.779; H 0.770 -1.384 2.989; H -0.713 -0.453 2.744"}}, {"species": "Si(NMe2)3", "name": "tris(dimethylamido)silicon", "formula": "C6H18N3Si", "spin": "doublet", "⟨S²⟩_in_ωB97M-V": 0.752, "starts_relaxed": {"by the learned potential": 32, "by DFT, until clearly higher": 1}, "in_PBE0-D3(BJ)": {"bonds_to_the_centre": [{"ligand": "NMe2", "count": 3, "distances_Å": {"Si–N": 1.728}, "bond_order": 0.89, "relaxed_force_constant_N_per_m": 370, "ligand's_intrinsic_charge_e": -0.33}], "angles_degrees": {"N–Si–N": [108, 110]}, "centre's_charge_e": {"intrinsic": 1.02, "Bader": 2.32}, "centre's_intrinsic_spin_population": 0.68, "dipole_moment_D": 0.96, "highest_filled_level_eV": -4.45, "orbital_gap_eV": 3.3, "zero_point_energy_kJ_per_mol": 650.1, "entropy_at_298_K_J_per_mol_K": 510, "strongest_harmonic_infrared_bands_[cm⁻¹,km/mol]": [[1016, 439], [1243, 182], [1325, 171], [2982, 630], [3016, 274]], "atoms_Å": "Si 0.000 0.000 0.000; C -2.294 -1.256 -1.024; N -1.234 -1.208 -0.052; C -1.082 -2.426 0.703; H -3.261 -1.434 -0.537; H -2.355 -0.309 -1.560; H -2.146 -2.060 -1.758; H -0.238 -2.343 1.391; H -0.901 -3.293 0.054; H -1.980 -2.638 1.297; C 0.064 0.941 -2.590; N -0.280 1.191 -1.214; C -0.769 2.521 -0.964; H -0.813 1.019 -3.247; H 0.477 -0.064 -2.700; H 0.816 1.653 -2.955; H -0.973 2.652 0.098; H -1.700 2.715 -1.516; H -0.042 3.284 -1.272; C 1.098 1.516 2.009; N -0.021 0.727 1.562; C -1.047 0.552 2.556; H 1.855 1.578 1.225; H 1.572 1.080 2.899; H 0.791 2.539 2.265; H -0.662 0.051 3.454; H -1.862 -0.047 2.151; H -1.459 1.520 2.874"}}, {"species": "Cp", "name": "cyclopentadienyl radical", "formula": "C5H5", "smiles": "[CH]1C=CC=C1", "spin": "doublet", "⟨S²⟩_in_ωB97M-V": 0.767}], "run_times": ["search over shapes, conformers and spins, with the learned potential OrbMol-v2, 3 runs (10 to 38 atoms): 20 to 426 s each on 4 vCPUs (AMD EPYC).", "PBE0-D3(BJ) relaxations and vibrations, in the DFT code, 2 runs (28 to 38 atoms): 95 to 390 s each on 16 vCPUs (AMD EPYC).", "single points in four functionals, with PBE0's charges and bond orders, in the DFT code, 2 runs (28 to 38 atoms): 55 to 223 s each on 16 vCPUs (AMD EPYC).", "PBE0-D3(BJ) relaxations and vibrations, in the DFT code (10 atoms): 28 s on 4 vCPUs (AMD EPYC).", "single points in four functionals, with PBE0's charges and bond orders, in the DFT code (10 atoms): 54 s on 4 vCPUs (AMD EPYC).", "CCSD(T) in a triple-zeta basis, and MP2 in a quadruple-zeta one, in the DFT code, 2 runs (28 to 38 atoms): 60 to 107 s each on one H200.", "CCSD(T) in a triple-zeta basis, and MP2 in a quadruple-zeta one, in the DFT code (10 atoms): 66 s on 8 vCPUs (AMD EPYC).", "PBE0-D3(BJ) single points of the two unrelaxed fragments, in the DFT code (28 atoms): 12 s on 8 vCPUs (AMD EPYC)."]}